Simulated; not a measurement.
{"formula": "NaTlRuF6", "space_group": "P312", "property": "effective masses", "method": {"name": "r²SCAN without spin–orbit coupling or phonons, as the bare bands' conductivity masses, averaged over each edge's carriers at 300 K", "program": "The DFT code and BoltzTraP2 26.3.1"}, "notes": ["A carrier's mass is the harmonic mean over directions.", "The distance to the next band is the least at one k-point, among the states within 0.1 eV of the edge.", "The masses are averaged over magnetic domains.", "A density-of-states mass is that of one band with both spins which would hold as many carriers.", "Spin–orbit coupling on its heavy atoms can change the masses markedly.", "The moments are held in their order, which a real crystal may have lost at 300 K. Another order, even of nearly the same energy, can halve or double a heavy mass.", "The remaining notes are on the crystal's structure and ground state.", "The magnetic orders were compared without spin–orbit coupling, which is strong on Ru, and can change which is lowest.", "r²SCAN can choose the wrong magnetic order, or give one to a crystal that really has none."], "caution": "Some of these results are doubtful; see the notes after them.", "values": {"electron_mass_mₑ": 15, "electron_masses_by_direction_mₑ": {"in the ab plane": 15, "along c": 14}, "electron_density_of_states_mass_mₑ": 6.0, "effective_density_of_conduction_states_at_300_K_per_cm3": 3.7e+20, "conduction_bottom_at": "L", "distance_to_the_next_conduction_band_of_its_spin_eV": 0.01, "distance_to_the_conduction_bottom_of_the_other_spin_eV": 1.66, "hole_mass_mₑ": 13, "hole_masses_by_direction_mₑ": {"in the ab plane": 15, "along c": 10}, "hole_density_of_states_mass_mₑ": 8.8, "effective_density_of_valence_states_at_300_K_per_cm3": 6.6e+20, "valence_top_at": "L", "distance_to_the_next_valence_band_of_its_spin_eV": 1.85, "distance_to_the_valence_top_of_the_other_spin_eV": 0.68}, "structure": {"cell": {"a": 5.679, "c": 5.793}, "sites": [["Na", "1a", 0, 0, 0], ["Tl", "1d", "1/3", "2/3", 0.5], ["Ru", "1e", "2/3", "1/3", 0], ["F", "6l", 0.3818, 0.0603, 0.81]], "relaxed_in": "r²SCAN", "starting_structure": "a calculated one from the Alexandria database"}, "ground_state": {"method": "r²SCAN", "program": "dft", "energy_above_hull_meV_per_atom": 28, "magnetic_order": "ferromagnetic", "kind_of_order_is_decided_in_this_method": false}, "notes_on_the_results": {"notes": ["The gap of these bands, 0.57 eV, is well under HSE06's, 2.33, so their edges may be other states than the real ones, or have other shapes.", "The remaining notes are on the crystal's structure and ground state.", "The magnetic order is undecided, since the lowest states are too close to rank with confidence.", "A distortion to a lower symmetry strains the crystal by up to 0.6% and shifts atoms by up to 0.04 Å, which is averaged out in the structure that is given.", "Without a U, the gap in r²SCAN of a compound with moments on an open d shell can be several times too narrow."], "on_the_method": {"known_error": "We have no test on magnets or on bands as narrow as its electrons' and holes', whose masses depend strongly on the functional, and whose real carriers often hop as small polarons."}}, "run_times": {"this_property": ["r²SCAN single point with band energies, 4 runs (9 atoms, 240 k-points, spin-polarised): from 26 s (bands at 90 k-points) to 70 s (bands at 320 k-points) on 16 vCPUs, summing to 2.8 min.", "BoltzTraP2, band interpolation and Boltzmann transport (9 atoms, 3 bands, 342 irreducible k-points): 5 s on 4 vCPUs (Intel Xeon).", "Together these used 45 vCPU-minutes."]}}